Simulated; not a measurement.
{"formula": "AgCl", "space_group": "Fm-3m", "property": "the elastic constants, and the bulk, shear and Young's moduli, in HSE06", "method": {"name": "small strains in HSE06, starting from the crystal as relaxed in HSE06", "program": "dft", "run_in": "HSE06", "as_run": ["The DFT code strained the relaxed crystal in HSE06. Its stresses are corrected for a coarse k-mesh by runs of r²SCAN."], "in_general": "The crystal is relaxed in HSE06, with D3 dispersion if its ground state is in HSE06+D3 or has layers, chains or molecules, and strained slightly along each independent direction, in its magnetic order. Each cell's atoms are relaxed on a coarse k-mesh, and r²SCAN's change of stress on a fine one corrects for that, except in magnetic, correlated or nearly gapless insulators. The moduli are Hill's means at 0 K. The DFT code relaxes the crystal and each strained cell's atoms, and gives the stresses. Our own scripts combine them and fit the constants."}, "notes": ["The DFT code strained the relaxed crystal in HSE06. Its stresses are corrected for a coarse k-mesh by runs of r²SCAN."], "values": {"bulk_modulus_in_HSE06_in_GPa": 42, "shear_modulus_in_HSE06_in_GPa": 8, "Young's_modulus_in_HSE06_in_GPa": 23}, "structure": {"cell": {"a": 5.606}, "sites": [["Ag", "4a", 0, 0, 0], ["Cl", "4b", 0.5, 0.5, 0.5]], "relaxed_in": "HSE06", "starting_structure": "a measured one from the Crystallography Open Database"}, "notes_on_the_results": {"notes": ["Elastic constants in GPa (atoms relaxed under strains of about 1%): C₁₁ = 53.9, C₁₂ = 35.4, C₄₄ = 7.6.", "A polycrystal, by Hill's mean: bulk modulus 41.6 GPa, shear modulus 8.2 GPa, Young's modulus 23.1 GPa, Poisson's ratio 0.41.", "Held at the hybrid's lattice and not its own, and with its atoms relaxed, r²SCAN gives a bulk modulus of 42.5 GPa and a shear modulus of 7.8 GPa."]}, "run_times": {"this_calculation": ["r²SCAN relaxation in a fixed cell for the elastic constants, 3 runs (2 atoms, 432 k-points, 1 step): 4 to 8 s each on 4 vCPUs (Intel Xeon), summing to 20 s.", "HSE06 relaxation in a fixed cell for the elastic constants, 2 runs (2 atoms, 5×5×5 k-mesh, 1 step): 21 to 32 s each on 16 vCPUs (Intel Xeon).", "r²SCAN single point for the elastic constants, 4 runs (2 atoms): from 2 s (5×5×5 k-mesh) to 5 s (432 k-points) on 4 vCPUs (Intel Xeon), summing to 15 s.", "Together these used 16 vCPU-minutes."]}}